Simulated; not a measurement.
{"formula": "Ca3SiO5", "space_group": "R3m", "property": "Seebeck coefficient against doping and temperature", "of": {"carriers": "holes"}, "method": {"name": "Boltzmann equation at a constant relaxation time, on HSE06's bands with spin–orbit coupling, as our own script fitted them to its levels and r²SCAN's", "program": "The DFT code and BoltzTraP2 26.3.1", "known_error": "In our only tests with gaps over 1 eV in r²SCAN, on three oxides and TiCoSb, whose gaps reach 2.2 eV, it fell short of all 14 measured coefficients, typically by a third. Our checks add no k-points between the lines that a note describes, so a value can occasionally be off by several times what they show, above all where many bands cross near an edge, as in a supercell."}, "notes": ["Each mass is that of one parabolic band with as many holes and the same conductivity or Seebeck coefficient.", "The values without an axis are for grains of all orientations side by side.", "While one sign of carrier conducts, the coefficient depends on how the relaxation time changes with energy, and not on its length. The second set of values has scattering in proportion to the density of states, which in doped crystals missed measurements by more, nearly always falling short, and sometimes had the wrong sign.", "Doping only moves the Fermi level in the static crystal's bands, which is crude at 10²¹ per cm³. Phonon drag and polarons are left out, and whether the crystal can be so doped or so heated isn't calculated.", "The remaining notes are on the crystal's structure and ground state.", "The gap in r²SCAN is typically 20 to 30% too narrow, by our tests."], "caution": "Some of these results are doubtful; see the notes after them.", "structure": {"cell": {"a": 7.028, "c": 25.459}, "sites": [["Ca", "9b", 0.158, 0.842, 0], ["Ca", "9b", 0.1745, 0.8255, 0.5463], ["Ca", "9b", 0.1749, 0.8251, 0.7792], ["Si", "3a", 0, 0, 0.2274], ["Si", "3a", 0, 0, 0.4492], ["Si", "3a", 0, 0, 0.6609], ["O", "3a", 0, 0, 0.0656], ["O", "3a", 0, 0, 0.2909], ["O", "3a", 0, 0, 0.3862], ["O", "3a", 0, 0, 0.5955], ["O", "3a", 0, 0, 0.8141], ["O", "3a", 0, 0, 0.9413], ["O", "9b", 0.1256, 0.8744, 0.6833], ["O", "9b", 0.2061, 0.7939, 0.8747], ["O", "9b", 0.2084, 0.7916, 0.1393]], "relaxed_in": "r²SCAN", "starting_structure": "a calculated one from the Materials Project"}, "values": {"net_doping_per_cm3": [1e+18, 1e+19, 1e+20, 1e+21], "seebeck_coefficient_microvolt_per_K": {"300 K": [667, 469, 275, 102], "600 K": [748, 549, 352, 159], "900 K": [795, 596, 398, 204]}, "seebeck_coefficient_with_scattering_by_density_of_states_microvolt_per_K": {"300 K": [600, 402, 209, 51], "600 K": [698, 499, 302, 116], "900 K": [753, 554, 356, 164]}, "seebeck_coefficient_by_axis_microvolt_per_K": {"a": {"300 K": [668, 470, 276, 112], "600 K": [786, 587, 391, 210], "900 K": [860, 662, 464, 275]}, "c": {"300 K": [666, 468, 274, 100], "600 K": [737, 538, 340, 143], "900 K": [769, 570, 372, 172]}}, "conductivity_over_relaxation_time_1e18_per_ohm_m_s": {"300 K": [0.0085, 0.085, 0.82, 6.1], "600 K": [0.0049, 0.048, 0.47, 3.9], "900 K": [0.0032, 0.032, 0.31, 2.8]}, "conductivity_over_relaxation_time_by_axis_1e18_per_ohm_m_s": {"a": {"300 K": [0.0025, 0.025, 0.24, 1.8], "600 K": [0.0016, 0.016, 0.16, 1.4], "900 K": [0.0014, 0.014, 0.13, 1.3]}, "c": {"300 K": [0.021, 0.21, 2.0, 15], "600 K": [0.011, 0.11, 1.1, 9.0], "900 K": [0.0069, 0.069, 0.68, 5.8]}}, "fermi_level_below_the_valence_band_top_eV": {"300 K": [-0.14, -0.08, -0.02, 0.06], "600 K": [-0.35, -0.23, -0.11, 0.02], "900 K": [-0.58, -0.4, -0.22, -0.04]}, "conductivity_mass_in_electron_masses": {"300 K": [3.3, 3.3, 3.4, 4.6], "600 K": [5.8, 5.8, 5.9, 7.2], "900 K": [8.8, 8.8, 8.9, 10]}, "seebeck_mass_in_electron_masses": {"300 K": [3.8, 3.8, 3.9, 3.7], "600 K": [3.6, 3.6, 3.6, 3.3], "900 K": [3.4, 3.4, 3.4, 3.3]}, "highest_power_factor_over_relaxation_time_1e10_W_per_m_K2_s": {"300 K": 8.1, "600 K": 10, "900 K": 11}, "doping_at_that_power_factor_per_cm3": {"300 K": 4e+20, "600 K": 7e+20, "900 K": 1e+21}, "seebeck_coefficient_at_that_power_factor_microvolt_per_K": {"300 K": 170, "600 K": 190, "900 K": 204}, "gap_of_these_bands_eV": 5.28}, "ground_state": {"method": "r²SCAN", "program": "dft", "energy_above_hull_meV_per_atom": 60, "magnetic_order": "none"}, "notes_on_the_results": {"notes": ["The bands are r²SCAN's, corrected by a fit to HSE06's own levels at 34 k-points. Near the edges the fit misses a point that is left out of it by about 2 meV, on average.", "The bands have a gap of 5.28 eV, against a gap of 4.29 eV in r²SCAN with spin–orbit coupling.", "Within 0.3 eV of their top, the valence bands have maxima at Γ (one valley), at Γ (one valley, 0.17 eV lower), at Γ (one valley, 0.19 eV lower), at Γ (one valley, 0.28 eV lower) and further off at other points. Valleys with a barrier of under 15 meV between them count as one. Where two bands cross, the interpolation can make the crossing look like a valley.", "The sums count the calculated bands' states within 1.2 eV of the band edges, with BoltzTraP2's limit on the Fermi function's argument (fd._FD_XMAX) set to 60. For the second set, our script finds the mean squared velocity at each energy in bins of 0.005 meV, on up to eight randomly shifted k-meshes.", "BoltzTraP2 interpolated the bands from 264 k-points that symmetry leaves distinct, and misses further points near the edges by about 1 meV. The crystal's lattice planes lie up to 8.5 Å apart, so each k-point near a band edge was put on a line of 16 across the zone, at right angles to those planes. As a check, the sums were repeated with lines of half as many, and with a Fourier series that is smoother from one line to the next, each time with other random shifts. That changes the given tables of Seebeck coefficients and conductivities by 1% or less, with a coefficient's size taken as at least 86 μV/K and at most 500.", "The highest power factor is sought among the dopings of 10¹⁷ to 10²¹ per cm³ that give the coefficient the carriers' own sign, and leave the Fermi level within 0.5 eV of the gap. At 900 K it is still rising at one of those limits.", "The remaining notes are on the crystal's structure and ground state.", "Another structure of this formula, one from the Materials Project in space group P-1, lies 44 meV per atom below the crystal."]}, "run_times": {"this_property": ["r²SCAN+SOC single point with band energies, 7 runs (27 atoms, 36 k-points): from 25 s (bands at 3 k-points) to 4.1 min (bands at 76 k-points) on 16 vCPUs, summing to 15 min.", "Gaussian-process model of a hybrid's correction to the bands, 3 runs: 2 s each on 4 vCPUs, summing to 6 s.", "HSE06+SOC single point with band energies, 5 runs (27 atoms, 16 k-points, bands at 6 k-points, light settings): 2.6 to 4.4 min each on 32 vCPUs, summing to 16 min.", "BoltzTraP2, band interpolation and Boltzmann transport, 3 runs (27 atoms, 32 bands): from 31 s (264 irreducible k-points) to 36 s (136 irreducible k-points) on 4 vCPUs (Intel Xeon), summing to 99 s.", "BoltzTraP2, band interpolation and search for valleys (27 atoms, 32 bands, 41 irreducible k-points): 3 s on 4 vCPUs (Intel Xeon).", "Together these used 13 vCPU-hours."]}}